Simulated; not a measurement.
{"formula": "C7H6N4O4", "space_group": "P-1", "property": "relaxed structure and formation energy", "method": {"name": "r²SCAN+rVV10", "program": "dft", "known_error": "On molecular and organic crystals with hydrogen in our tests, none with a Hubbard U, it put 14 formation energies 0.1 eV per atom below their measured enthalpies, and made volumes 5% too small, on average. Its competing phases and elements may have used any of our builds. Put on one zero, their energies agreed within 0.13 meV per atom in nine of ten, but about one magnetic run in fifty ended in another state."}, "notes": ["The hull is built from a list of measured and predicted phases of these elements, in the same method. Most of those were relaxed by a learned potential and then loosely by DFT, which in a few left the potential's cell as it was.", "The formation energy leaves out zero-point energy, which matters with so much hydrogen, and in our tests those of compounds rich in N–H bonds lay 0.06 to 0.19 eV per atom below their measured enthalpies.", "The cohesive energy is relative to free atoms, and not to free molecules.", "An organic compound can lie far above the hull and still keep, since its bonds change only over high barriers.", "The groups are judged by their atoms' distances, and leave out bonds to metals.", "A label such as C1 counts that element's sites, in the structure's order.", "The formation energy is relative to graphite, H₂ molecules, O₂ molecules and N₂ molecules.", "Our list of phases has no other structure of this formula, so none was compared."], "caution": "Some of these results are doubtful; see the notes after them.", "values": {"formation_energy_eV_per_atom": -0.054, "energy_above_hull_meV_per_atom": 545, "cohesive_energy_eV_per_atom": 4.75, "band_gap_eV": 1.47, "gap_is_direct": false, "least_direct_gap_eV": 1.53, "density_g_per_cm3": 1.78, "volume_Å3_per_atom": 9.36, "magnetic_order": "none", "covalent_groups_of_non_metals_per_formula_unit": {"C7H6N4O4": 1}, "dimensions_of_bonding": 0, "is_polar": false, "nearest_neighbours_Å": {"H–N": 1.01, "C–H": 1.08, "O–N": 1.23, "N–N": 1.3, "C–C": 1.37}, "neighbours": {"C1 and C6": "2 C at 1.38 to 1.42 Å and 1 N at 1.44 to 1.45 Å", "C2, C4 and C5": "1 H at 1.08 Å and 2 C at 1.37 to 1.42 Å (C–C–C 119 to 123°)", "C3": "3 C (2 at 1.42 and 1 at 1.43 Å)", "C7": "1 H at 1.08 Å, 1 N at 1.31 Å and 1 C at 1.43 Å (N–C–C 119°)", "H1, H2, H3 and H4": "1 C at 1.08 Å", "H5": "1 N at 1.01 Å, facing 1 N at 2.19 Å (N–H···N 142°)", "H6": "1 N at 1.02 Å, facing 1 O at 2.16 Å (N–H···O 150°)", "O1, O2, O3 and O4": "1 N at 1.23 to 1.24 Å", "N1 and N3": "2 O at 1.23 to 1.24 Å (123 to 124° apart) and 1 C at 1.44 to 1.45 Å", "N2": "1 N at 1.30 Å and 1 C at 1.31 Å (N–N–C 118°)", "N4": "2 H at 1.01 and 1.02 Å (122° apart) and 1 N at 1.30 Å"}, "lowest_mixture_of_other_formulas": [{"formula": "NH4HCO3", "space_group": "Pccn", "share_of_atoms": 0.476, "formation_energy_eV_per_atom": -0.965, "structure_is_from": "the Materials Project"}, {"formula": "C", "share_of_atoms": 0.238}, {"formula": "C3H3O3N3", "space_group": "C2/c", "share_of_atoms": 0.191, "formation_energy_eV_per_atom": -0.711, "structure_is_from": "the Materials Project"}, {"formula": "N2", "space_group": "P4_2/mnm", "share_of_atoms": 0.095, "formation_energy_eV_per_atom": -0.047, "structure_is_from": "the Materials Project"}], "energy_above_that_mixture_meV_per_atom": 545}, "measured": ["Measured at 295 K: a = 4.584 Å, b = 9.684 Å, c = 9.929 Å, α = 90.78°, β = 96.15° and γ = 98.95° (Zhang et al., Acta Crystallographica E, 2008; COD 2217913). The relaxed volume is 9.2% smaller. In the measured cell, the relaxed fractional coordinates put every atom but H within 0.17 Å of its measured place, and every H within 0.27 Å. A measured place of H is often rough, above all where it was found with X-rays, which hardly see H and put it too near the atom that it is bonded to.", "Measured: volume 10.30 Å³/atom (295 K, diffraction).", "Measured: volume 10.07 Å³/atom (100 K, diffraction)."], "structure": {"cell": {"a": 4.508, "b": 9.301, "c": 9.624, "alpha": 89.48, "beta": 94.9, "gamma": 102.12}, "sites": [["C", "2i", 0.0124, 0.2438, 0.3834], ["C", "2i", 0.0271, 0.2464, 0.1345], ["C", "2i", 0.1095, 0.1845, 0.2635], ["C", "2i", 0.127, 0.6413, 0.8755], ["C", "2i", 0.1556, 0.6464, 0.6255], ["C", "2i", 0.2174, 0.588, 0.754], ["C", "2i", 0.2699, 0.0669, 0.2643], ["H", "2i", 0.0865, 0.2014, 0.0402], ["H", "2i", 0.1879, 0.5974, 0.9758], ["H", "2i", 0.2301, 0.6065, 0.5321], ["H", "2i", 0.3259, 0.0144, 0.3605], ["H", "2i", 0.4457, 0.1145, 0.9412], ["H", "2i", 0.4707, 0.1398, 0.7593], ["O", "2i", 0.0474, 0.763, 0.3812], ["O", "2i", 0.2781, 0.1215, 0.5453], ["O", "2i", 0.3702, 0.397, 0.8714], ["O", "2i", 0.5119, 0.4439, 0.663], ["N", "2i", 0.0845, 0.1974, 0.5244], ["N", "2i", 0.3468, 0.0225, 0.1464], ["N", "2i", 0.3779, 0.4688, 0.7631], ["N", "2i", 0.476, 0.9093, 0.1495]], "relaxed_in": "r²SCAN+rVV10", "before_relaxation": {"source": "a measured one from the Crystallography Open Database", "space_group": "P-1", "cell": {"a": 4.584, "b": 9.684, "c": 9.929, "alpha": 90.78, "beta": 96.15, "gamma": 98.95}, "sites": [["C", "2i", 0.0165, 0.2445, 0.3752], ["C", "2i", 0.0269, 0.2473, 0.136], ["C", "2i", 0.1075, 0.1858, 0.2585], ["C", "2i", 0.1245, 0.6418, 0.8723], ["C", "2i", 0.1448, 0.646, 0.6313], ["C", "2i", 0.2094, 0.5895, 0.7536], ["C", "2i", 0.2626, 0.0654, 0.2571], ["H", "2i", 0.0791, 0.2108, 0.0565], ["H", "2i", 0.1698, 0.6022, 0.9552], ["H", "2i", 0.2082, 0.6115, 0.5534], ["H", "2i", 0.2984, 0.0169, 0.3358], ["H", "2i", 0.4419, 0.1043, 0.93], ["H", "2i", 0.4833, 0.1364, 0.7796], ["O", "2i", 0.0424, 0.7686, 0.397], ["O", "2i", 0.284, 0.1234, 0.5319], ["O", "2i", 0.3759, 0.4039, 0.8649], ["O", "2i", 0.4997, 0.4452, 0.6638], ["N", "2i", 0.0907, 0.1955, 0.5116], ["N", "2i", 0.3489, 0.0275, 0.1456], ["N", "2i", 0.3727, 0.4709, 0.7619], ["N", "2i", 0.4783, 0.913, 0.1463]]}}, "notes_on_the_results": {"notes": ["DFT reaches this structure both by itself and after a learned potential has taken the relaxation's first steps. No distortion of lower symmetry was looked for, except any that an order of spins or orbitals brings, so the crystal may be unstable against one.", "Its volume ends 9% smaller than in the measured structure from which it began. The calculation leaves out thermal and zero-point expansion.", "The strongest bonds, judged by their lengths, form separate C₇H₆O₄N₄ groups, and the shortest contact between those is H–O at 2.16 Å. Between atoms other than H it is O–O at 2.83 Å.", "No moments survive from a start with parallel spins.", "The band gap is indirect, from the zone-boundary point k = (0.5, 0, 0) to the zone-boundary point k = (0.5, 0, −0.5). The least direct gap lies at the zone-boundary point k = (0.5, −0.5, 0). Here k is in the reciprocal axes of the conventional cell.", "In our tests on crystals of molecules, so narrow a gap in r²SCAN+rVV10 was typically 25 to 40% narrower than HSE06's, which may itself be too narrow."]}, "run_times": {"relaxation_and_ground_state": ["The learned potential PET-MAD, first guess at the structure, which DFT may not use (42 atoms): 33 s on 4 vCPUs (AMD EPYC).", "r²SCAN+rVV10 single point, 2 runs (42 atoms, spin-polarised): 10 s (20 k-points) and 13 s (24 k-points) on 16 vCPUs (AMD EPYC).", "r²SCAN+rVV10 relaxation, 5 runs (42 atoms): from 10 s (24 k-points, 2 steps) to 22 s (20 k-points, 14 steps) on 16 vCPUs (AMD EPYC), summing to 85 s.", "r²SCAN+rVV10 single point with band energies, 3 runs (42 atoms, 24 k-points): from 7 s (bands at 15 k-points) to 16 s (bands at 101 k-points) on 16 vCPUs (AMD EPYC), summing to 36 s.", "Together these used 41 vCPU-minutes."]}}